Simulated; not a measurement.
{"formula": "Sc4ZnGaO", "space_group": "Cmcm", "property": "Bader charges", "method": {"name": "r²SCAN, with Bader's analysis of the density", "program": "our DFT code", "known_error": "In our tests on over 100 crystals, our DFT code's and VASP's mean charges of an element differed by 0.01 e in the median, and by about 0.3 e at most, in perchlorates, where our DFT code's match a calculation with all the electrons."}, "notes": ["Sites are numbered by element in the order of the structure's list, and are given only where an element's atoms differ by 0.05 e or more.", "A Bader charge is not an oxidation state: in a salt it's usually smaller, and in an alloy it also counts how the atoms share the space.", "Our own script averages the atoms' charges, and gives any maximum of the density on a bond between two like atoms of a non-metal or metalloid to those atoms.", "Electrons between the atoms, as in an electride, count as an atom's unless the density has a maximum there."], "structure": {"cell": {"a": 5.993, "b": 14.26, "c": 5.991}, "sites": [["Sc", "4c", 0, 0.077, 0.25], ["Sc", "4c", 0, 0.4203, 0.25], ["Sc", "8d", 0.25, 0.25, 0], ["Zn", "4c", 0, 0.883, 0.25], ["Ga", "4c", 0, 0.6152, 0.25], ["O", "4c", 0, 0.2499, 0.25]], "relaxed_in": "r²SCAN", "starting_structure": "a calculated one from the Alexandria database"}, "values": {"mean_charges_e": {"Sc": 1.46, "Zn": -2.1, "Ga": -2.22, "O": -1.54}, "charges_of_unlike_sites_e": {"Sc1": 1.48, "Sc2": 1.5, "Sc3": 1.44}, "mean_basin_volumes_Å3": {"Sc": 12.5, "Zn": 32.3, "Ga": 34.0, "O": 11.8}}, "ground_state": {"method": "r²SCAN", "program": "our DFT code", "energy_above_hull_meV_per_atom": 95, "magnetic_order": "none"}, "run_times": {"this_property": ["Our DFT code, r²SCAN single point with Bader charges (14 atoms, 420 k-points): 24 s on 16 vCPUs (Intel Xeon)."]}}